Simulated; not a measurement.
{"material": "amorphous Ge₆₇Ta₁₆Ti₁₀Al₇ oxide", "family": "optical oxide films and glasses", "design": {"base": "Ge", "second": "Al", "second_percent": 7, "third": "Ti", "third_percent": 10, "fourth": "Ta", "fourth_percent": 16}, "nominal_atomic_percent": {"Al": 2.3, "Ge": 22.0, "O": 67.16, "Ta": 5.25, "Ti": 3.28}, "method": "One cell of this glass, which learned potentials quenched from the melt and DFT then relaxed. One cell's values scatter about the glass's. Springs kept the hot anions from pairing. So fast a quench leaves more disorder than a real glass has, and the composition may really crystallise or unmix. VASP then calculated the cells in r²SCAN+rVV10 at one k-point, without spin. A cell counts as relaxed if no force is over 0.15 eV/Å. A learned potential proposes how the ions follow a strain or a field, and directions in which it slides are pinned. That can leave one cell's modulus a fifth too high. The moduli are Voigt's averages, an upper bound. Neighbours are counted within 1.32 times the cation's usual distance to its three nearest anions, and their means are over the cations. The mean bond length averages each kind of bond's median. The formation energy is from the elements' crystals and molecules, whose runs had their own cutoff and k-meshes, with no correction. The electrons' responses are plain r²SCAN's. The spectrum is of independent electrons on a finer mesh, with the empty bands raised by HSE06's shift. Tauc's line is fitted where α is 30,000 to 200,000 per cm, and no gap is given where it ends well below the cells' lowest transitions. The index is at 633 nm, from ε∞ in a finite field, with that spectrum's dispersion.", "check_against_measurements": {"summary": "Against measurements on dense films and bulk glasses of oxides and oxynitrides, this method's mean error, and its root-mean-square error in a change, were: density 1% low and 5% (45 cases); Young's modulus 18% low and 21% (29 cases); index 1% high and 3% (34 cases); dielectric constant κ 3% low and 37% (76 cases); Tauc gap 13% low and 23% (31 cases, and 1 with no value). Over amorphous materials of all sorts, they were 1% high and 2% for 50 bond lengths, and 1% high and 13% for 53 coordination numbers. No formation energy or thermal conductivity was compared.", "properties": {"density": {"bar": "met", "least_change_taken_as_resolved": "12%"}, "Young's modulus": {"bar": "missed, with an error in a change of 21% (23% among films), against a bar of 11% and 64% for predicting no change", "least_change_taken_as_resolved": "26%"}, "refractive index": {"bar": "missed, with an error in a change of 4.1% among films, against a bar of 3.5% and 19% for predicting no change", "least_change_taken_as_resolved": "7%"}, "dielectric constant κ": {"bar": "missed, with an error in a change of 37% (45% among films), against a bar of 15% and 90% for predicting no change", "least_change_taken_as_resolved": "57%"}, "Tauc gap": {"bar": "missed, with an error in a change of 23%, against a bar of 9% and 39% for predicting no change", "least_change_taken_as_resolved": "26%"}, "mean bond length": {"bar": "missed, with an error in a change of 2.7% among films, against a bar of 2% and 22% for predicting no change", "least_change_taken_as_resolved": "4%"}, "mean coordination number": {"bar": "missed, with an error in a change of 13% (15% among films), against a bar of 10% and 69% for predicting no change", "least_change_taken_as_resolved": "17%"}}}, "atoms_in_the_cell": {"Al": 3, "Ge": 22, "O": 67, "Ta": 5, "Ti": 3}, "density_g_per_cm3": 4.495, "youngs_modulus_gpa": 69.47, "mean_coordination": 4.394, "mean_bond_length_angstrom": 1.795, "formation_energy_ev_per_atom": -2.18, "bulk_modulus_gpa": 48.263, "shear_modulus_gpa": 27.566, "failures": [], "structure_from_the_learned_potential": {"cubic_cell_side_angstrom": 11.233, "positions_angstrom": {"Al": [[6.592, 10.214, 0.872], [0.052, 9.315, 0.286], [0.564, 10.862, 5.253]], "Ge": [[4.854, 3.832, 9.799], [10.6, 0.106, 2.26], [6.227, 6.333, 2.103], [4.982, 6.904, 8.404], [1.353, 7.12, 1.447], [3.002, 1.857, 6.224], [10.824, 2.236, 6.577], [6.877, 7.607, 10.621], [1.753, 4.699, 10.544], [1.0, 4.028, 2.288], [1.997, 7.167, 8.829], [8.343, 0.329, 6.816], [8.226, 1.701, 0.876], [7.518, 4.633, 5.976], [6.182, 7.292, 5.421], [2.458, 0.13, 9.002], [5.863, 2.266, 7.286], [8.928, 6.422, 8.253], [5.723, 3.354, 1.615], [1.321, 4.432, 5.488], [1.821, 1.202, 0.725], [4.136, 8.112, 2.865]], "O": [[0.795, 11.025, 8.582], [1.811, 4.275, 3.805], [4.922, 7.466, 1.396], [7.881, 5.757, 2.799], [2.77, 0.296, 1.882], [0.144, 0.78, 0.788], [5.913, 3.478, 11.131], [7.139, 3.473, 7.213], [9.136, 1.072, 2.223], [2.66, 8.298, 1.669], [3.459, 9.954, 9.29], [10.959, 3.753, 5.712], [6.136, 7.302, 7.206], [3.31, 3.99, 10.592], [4.841, 10.045, 0.548], [2.334, 3.466, 6.522], [1.358, 5.538, 9.074], [3.379, 7.169, 7.751], [0.735, 6.889, 3.046], [0.195, 7.558, 0.298], [9.07, 10.837, 8.199], [5.24, 7.888, 9.878], [2.49, 1.29, 10.343], [8.985, 2.552, 10.794], [5.282, 4.839, 2.358], [7.031, 9.786, 2.554], [5.2, 5.215, 8.826], [1.648, 5.346, 1.074], [1.739, 9.872, 11.168], [4.809, 2.047, 2.288], [0.938, 1.156, 6.185], [5.727, 7.323, 3.586], [10.592, 7.753, 4.963], [6.171, 5.495, 5.313], [7.624, 6.86, 9.251], [0.826, 8.295, 8.297], [7.472, 9.113, 11.108], [5.814, 0.473, 4.239], [5.445, 8.968, 5.409], [7.514, 3.083, 1.909], [6.699, 0.736, 7.212], [8.336, 3.822, 4.645], [3.142, 7.378, 4.109], [8.139, 10.393, 5.467], [10.576, 9.679, 1.839], [9.523, 8.019, 7.655], [8.678, 5.746, 6.668], [0.411, 3.612, 10.712], [4.405, 9.847, 3.238], [4.698, 2.427, 6.024], [7.789, 7.99, 5.005], [9.301, 1.573, 6.059], [9.734, 5.166, 9.167], [10.505, 4.113, 2.402], [7.003, 6.281, 0.505], [2.733, 7.308, 10.436], [1.561, 9.424, 5.017], [10.657, 2.543, 8.286], [5.064, 2.414, 8.832], [6.949, 0.653, 0.5], [2.98, 1.04, 4.622], [10.574, 10.03, 6.275], [3.228, 0.807, 7.593], [0.057, 0.393, 3.791], [1.922, 2.77, 1.554], [1.381, 6.117, 5.941], [10.253, 9.547, 10.153]], "Ta": [[6.569, 10.02, 4.33], [3.458, 9.07, 10.992], [4.087, 0.54, 3.215], [10.68, 9.724, 8.395], [1.335, 7.594, 4.707]], "Ti": [[8.709, 4.25, 2.965], [9.349, 8.584, 5.819], [10.134, 3.485, 9.715]]}}, "structure_relaxed_by_dft": {"cubic_cell_side_angstrom": 11.196, "positions_angstrom": {"Al": [[6.598, 10.216, 0.832], [0.069, 9.293, 0.263], [0.572, 10.834, 5.232]], "Ge": [[4.84, 3.816, 9.775], [10.576, 0.116, 2.238], [6.203, 6.342, 2.105], [4.984, 6.882, 8.37], [1.31, 7.1, 1.468], [2.959, 1.838, 6.214], [10.766, 2.23, 6.555], [6.897, 7.607, 10.572], [1.782, 4.707, 10.525], [1.01, 4.008, 2.308], [2.001, 7.131, 8.761], [8.283, 0.314, 6.777], [8.208, 1.744, 0.865], [7.455, 4.596, 5.95], [6.145, 7.264, 5.423], [2.483, 0.099, 8.983], [5.804, 2.241, 7.267], [8.901, 6.394, 8.192], [5.703, 3.374, 1.608], [1.322, 4.424, 5.507], [1.838, 1.19, 0.715], [4.08, 8.085, 2.855]], "O": [[0.814, 10.971, 8.547], [1.829, 4.281, 3.825], [4.826, 7.424, 1.365], [7.831, 5.733, 2.838], [2.777, 0.264, 1.874], [0.154, 0.77, 0.752], [5.941, 3.494, 11.088], [7.079, 3.461, 7.215], [9.125, 1.107, 2.208], [2.599, 8.317, 1.686], [3.477, 9.875, 9.271], [10.908, 3.752, 5.686], [6.198, 7.254, 7.213], [3.339, 3.993, 10.648], [4.851, 10.009, 0.55], [2.312, 3.454, 6.561], [1.423, 5.475, 8.998], [3.396, 7.182, 7.69], [0.704, 6.866, 3.072], [0.179, 7.528, 0.284], [9.019, 10.794, 8.17], [5.236, 7.853, 9.855], [2.52, 1.292, 10.298], [8.96, 2.617, 10.76], [5.24, 4.855, 2.349], [7.029, 9.765, 2.497], [5.152, 5.184, 8.769], [1.653, 5.336, 1.1], [1.749, 9.834, 11.1], [4.798, 2.062, 2.284], [0.94, 1.161, 6.164], [5.721, 7.372, 3.554], [10.549, 7.732, 4.963], [6.103, 5.474, 5.283], [7.62, 6.737, 9.263], [0.801, 8.231, 8.217], [7.475, 9.14, 10.993], [5.8, 0.452, 4.236], [5.377, 8.909, 5.445], [7.485, 3.093, 1.924], [6.645, 0.713, 7.209], [8.275, 3.759, 4.64], [3.124, 7.314, 4.105], [8.06, 10.341, 5.433], [10.551, 9.643, 1.821], [9.44, 8.015, 7.605], [8.636, 5.714, 6.61], [0.442, 3.607, 10.689], [4.423, 9.807, 3.248], [4.657, 2.421, 5.987], [7.746, 7.958, 4.959], [9.247, 1.565, 6.029], [9.794, 5.177, 9.081], [10.475, 4.102, 2.404], [7.027, 6.328, 0.547], [2.724, 7.247, 10.388], [1.575, 9.399, 5.026], [10.634, 2.51, 8.271], [4.993, 2.386, 8.814], [6.929, 0.696, 0.47], [2.942, 1.031, 4.599], [10.524, 10.026, 6.241], [3.236, 0.744, 7.544], [0.072, 0.404, 3.771], [1.931, 2.736, 1.594], [1.372, 6.108, 5.987], [10.213, 9.511, 10.107]], "Ta": [[6.485, 9.916, 4.269], [3.484, 8.991, 10.98], [4.084, 0.557, 3.213], [10.643, 9.697, 8.35], [1.324, 7.571, 4.735]], "Ti": [[8.684, 4.237, 2.981], [9.283, 8.582, 5.774], [10.135, 3.499, 9.677]]}}, "run_times": ["melt and quench on the learned potential PET-MAD-S 1.6 (with VASP's single points, to correct its pressure), 6 runs (97 to 101 atoms): 5,868 to 7,641 s each on 4 vCPUs (Intel Xeon).", "r²SCAN+rVV10 relaxation in VASP, 6 runs (97 to 101 atoms): 1,033 to 4,757 s each on 16 vCPUs (AMD EPYC, Intel Xeon).", "r²SCAN response to a field in VASP, 4 runs (97 to 101 atoms): 1,451 to 3,905 s each on 16 vCPUs (AMD EPYC, Intel Xeon).", "r²SCAN response to a field in VASP (again, by damped steps, as the Born charges had missed their sum rule) (100 atoms): 2,806 s on 16 vCPUs (Intel Xeon).", "r²SCAN+rVV10 force constants in VASP, 4 runs (97 to 101 atoms): 945 to 2,093 s each on 16 vCPUs (AMD EPYC, Intel Xeon).", "r²SCAN+rVV10 elastic constants in VASP, 6 runs (97 to 101 atoms): 1,925 to 3,118 s each on 16 vCPUs (AMD EPYC, Intel Xeon).", "HSE06 levels in VASP, 4 runs (97 to 101 atoms): 328 to 445 s each on 16 vCPUs (AMD EPYC, Intel Xeon).", "r²SCAN optical spectrum in VASP, 4 runs (97 to 101 atoms): 662 to 2,069 s each on 16 vCPUs (AMD EPYC, Intel Xeon)."]}